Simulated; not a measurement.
{"property": "binding of a point defect to a dislocation", "host": "Si", "host_structure": "diamond-cubic", "dislocation": "Frank partial of vacancy type", "burgers_vector": "1/3⟨111⟩, 3.14 Å long", "line": "⟨110⟩", "fault_plane": "{111}", "form": "5/7 ring, with every atom fourfold (rings as seen along the line), which in r²SCAN lies 0.07 eV/Å above the lowest form found", "defect": "interstitial N", "series": ["Interstitials at the Frank partial of vacancy type in Si, by defect", "Interstitial N at the dislocations of Si, by dislocation", "Interstitial N at the Frank partial of vacancy type in diamond-cubic elements, by host"], "definition": "The defect's energy in the perfect crystal less that at its best place found at the core, each over the same cell without it, so that a positive value means attraction. The defect is defined by the atoms added and removed, and may take any shape. The main value has the Fermi level at the middle of each method's own gap, and on each side the charge that HSE06 makes stable there, among those found. The cores' own bands keep their filling.", "cell": "A periodic cell of 616 atoms, 15.4 Å long along the line, has two straight dislocations of opposite sign, joined by a ribbon of intrinsic stacking fault. Each lies 16 Å from the nearest other, and the cell was strained to cancel its mean stress, except along the line. One dislocation takes the defect.", "method": "Plane-wave PAW DFT in our DFT code, at 0 K, with no vibrations or spin–orbit coupling. Every run has a cutoff of 330 eV (the middle of its fade, and below the program's default for many elements) and Gaussian smearing of 0.01 eV. r²SCAN relaxed the structures, at its own lattice. The values in HSE06 and a dielectric-dependent r²SCAN hybrid (8.5% exact exchange, which is 1/ε∞ in r²SCAN) are single points on those. Each supercell's energy follows our DFT code's search for lower electronic states, magnetic ones included. The reference is a perfect supercell of 576 atoms with the same length along the line. Forces are under 0.02 eV/Å, at the k-point (¼, ¼, ¼). Charged cells have Kumagai and Oba's correction, with r²SCAN's static permittivity (a mean of 11.7), and the two cells are aligned by the potential at the atoms farthest from the cores. A charge counts only where our own test finds its carriers bound to the defect, and not spread through the cell or along a core. A carrier that only a hybrid's own relaxation would trap is missed.", "search": "At the core the learned potential PET-MAD made 96 relaxations, from unlike hollows and other places and from random leaps. At each charge of the main search another learned potential relaxed 76 starts. In 160 more in all, the interstitial had changed places with a near atom. DFT relaxed 13 structures: the lowest of those, and at other charges its own lowest. The perfect crystal was searched likewise, with 10 in DFT.", "known_errors": "This kind of calculation missed its small check against measurements. In Si, r²SCAN binds neutral O 44% and neutral B 90% more strongly than measured, and neutral Au 53% more weakly, though measurements average over sites. A weaker check of sites, mostly against images of nitride alloys, passed with 9 of 10: in eight cases in GaN, AlN and diamond (four from one experiment) r²SCAN puts the solute on the observed side of the core, as its size alone would, and in GaN it picks the dislocation that gathers more Al, but not the one that gathers more Mg. Binding energies in other hosts, and the charge levels, are unchecked. In 15 repeats, a cell with 1.8 times the atoms changed r²SCAN's binding by 0.025 eV (3%) on average, and by up to 0.08 eV (20%) for a charged dopant in GaAs. In 5, a longer line changed it by 0.016 eV (1%) on average. In 29 random cases, two searches from different seeds, one twice as wide and neither with exchanges of atoms, gave main values within 0.05 eV in 25. For a vacancy and an interstitial in SiC they differed by 0.6 and 0.7 eV (19 and 66%). In 6 cases the energy at some charge differed by over 0.1 eV, so the other charges and the levels are less sure. On 67 bindings in 14 semiconductors, r²SCAN in VASP differed by 0.024 eV (2%) on average, and at most by 0.18 eV (43%), for Cu in InP. That leaves out five in which VASP ended in another spin state, and those in which it gave no value. In 58 tests of r²SCAN, PBEsol and RPBE on small cells, these settings gave forces within 0.5% of those at 600 eV with the default cores.", "charge": {"at_the_core": 0, "in_the_perfect_crystal": 0}, "binding_energy_eV": {"r²SCAN": 2.48, "HSE06": 2.49, "dielectric-dependent r²SCAN hybrid": 2.51}, "agreement": "All find attraction. They span 0.03 eV, or 1% of their mean size.", "by_charge": {"+3": {"r²SCAN at the core": "leaves holes in a band", "r²SCAN in the perfect crystal": "not calculated"}, "+1": {"r²SCAN at the core": "3 Si at 1.74–1.75 Å, 0.0 μB", "r²SCAN in the perfect crystal": "3 Si at 1.69–1.78 Å, 0.0 μB", "binding_eV": {"r²SCAN": 2.41, "HSE06": 2.37}}, "0": {"r²SCAN at the core": "3 Si at 1.74–1.76 Å, 1.0 μB", "r²SCAN in the perfect crystal": "3 Si at 1.72–1.77 Å, 1.0 μB", "binding_eV": {"r²SCAN": 2.48, "HSE06": 2.49}}, "−1": {"r²SCAN at the core": "3 Si at 1.74–1.76 Å, 0.0 μB", "r²SCAN in the perfect crystal": "2 Si at 1.64 Å, 0.0 μB", "binding_eV": {"r²SCAN": 2.5, "HSE06": 2.55}}, "−3": {"r²SCAN at the core": "leaves electrons in a band", "r²SCAN in the perfect crystal": "leaves electrons in a band"}}, "charge_levels": {"about": "Transitions between the charges that count, in eV above the perfect crystal's valence edge, so with no shallow, hydrogen-like ones. HSE06 has only the charges that r²SCAN makes stable in or near its gap, at the core or in the crystal. The core's are given only within the window in which the clean core stays neutral, as judged by the clean array's bands and by opening a bond to trap two carriers.", "r²SCAN": {"crystal's_gap": 0.77, "in_the_perfect_crystal": {"+1/0": 0.24, "0/−1": 0.57}, "window": [0.15, 0.54], "at_the_core": "none found", "binding_eV_with_the_Fermi_level_at_the_window's_ends": [2.41, 2.48]}, "HSE06": {"crystal's_gap": 1.15, "in_the_perfect_crystal": {"+1/0": 0.52, "0/−1": 0.87}, "window": [0.17, 0.92], "at_the_core": {"+1/0": 0.4, "0/−1": 0.81}, "binding_eV_with_the_Fermi_level_at_the_window's_ends": [2.37, 2.55]}}, "by_place": {"about": "r²SCAN's binding at each unlike place that it relaxed, with the charge −1 there and in the perfect crystal. It leaves out 1 where the defect didn't hold that charge or the other dislocation changed, which may be lower.", "columns": ["x from the core's middle (Å)", "y", "the clean site's volume (% over the crystal's)", "nearest atoms", "binding (eV)"], "rows": [[1.3, -0.4, 2.2, "3 Si at 1.74–1.76 Å", 2.5], [0.3, 0.0, -0.8, "3 Si at 1.75–1.76 Å", 2.39], [1.5, -0.5, 4.3, "3 Si at 1.73–1.74 Å", 2.14], [1.9, 1.2, 2.8, "3 Si at 1.74–1.89 Å", 1.94]]}, "structures_in_r²SCAN": {"about": "Of the main states. Atoms are given in Å from the guest, with z along the line, and at the core y normal to {111}. The crystal's nearest neighbours are 2.36 Å apart. An interstitial's clean site is the six nearest atoms of the clean cell. A Löwdin charge depends on its basis, and suits only a comparison of the two places.", "clean_core": {"period_ang": 3.85, "in_7.70_ang_of_line": {"rings_of_3_4_5_or_7_atoms": {"5": 4, "7": 6}, "atoms_without_their_four_usual_neighbours": {}}, "shortest_and_longest_bonds_ang": {"Si–Si": [2.26, 2.56]}, "least_and_greatest_bond_angle_deg": [85, 134]}, "at_the_core": {"ang_from_the_core's_middle": 1.4, "side": "away from the extra half-plane (stretched)", "clean_site's_Voronoi_volume_percent_over_the_crystal's": 2.2, "electron's_potential_energy_at_the_clean_site_over_the_far_atoms'_eV": -0.17, "nearest_atoms": "3 Si at 1.74–1.76 Å", "host_atoms_that_moved_over_0.3_bonds": 1, "Lowdin_charge_e": -0.93, "moment_added_to_the_cell_muB": 1.0, "guest's_Hirshfeld_moment_muB": 0.01, "atoms": ["N 0.00 0.00 0.00", "Si 0.17 -0.69 1.59", "Si 1.20 0.61 -1.11", "Si -1.67 0.40 -0.36", "Si 0.36 -0.48 -3.12", "Si -2.31 1.57 1.54", "Si 0.23 -3.10 1.27", "Si 1.30 3.11 -0.83", "Si 1.61 0.49 3.03", "Si -3.19 -1.43 -0.53", "Si 3.46 -0.28 -0.84", "Si -2.27 1.58 -2.31", "Si -1.48 0.08 3.29", "Si 1.36 -3.70 -0.74", "Si 0.26 -2.96 -2.72"]}, "in_the_perfect_crystal": {"nearest_atoms": "3 Si at 1.72–1.77 Å", "host_atoms_that_moved_over_0.3_bonds": 1, "Lowdin_charge_e": -0.94, "moment_added_to_the_cell_muB": 1.0, "guest's_Hirshfeld_moment_muB": 0.04, "relaxation_volume_from_the_cell's_pressure_ang3": 4.6, "atoms": ["N 0.00 0.00 0.00", "Si -0.79 -0.72 -1.36", "Si 0.70 -1.07 1.21", "Si -0.25 1.71 -0.41", "Si -0.44 -0.56 3.18", "Si 2.98 -0.56 1.23", "Si 1.88 2.60 -0.68", "Si -1.55 2.59 1.30", "Si 0.71 -1.53 -2.88", "Si -2.86 -1.52 -0.82", "Si -1.44 2.31 -2.47", "Si 2.98 1.79 1.24", "Si -0.43 1.79 3.21", "Si 0.62 -3.53 1.07", "Si 2.88 -0.61 -2.65", "Si -3.76 -0.61 1.17"]}}, "run_times": ["r²SCAN relaxation of the host alone in the dipole's cell, with a search for lower electronic states, in our DFT code (616 atoms): 462 s on 32 vCPUs (AMD EPYC).", "a search of a defect's sites and shapes, with the learned potential PET-MAD, 2 runs (576 to 616 atoms): 247 to 682 s each on 16 vCPUs (AMD EPYC, Intel Xeon).", "r²SCAN relaxation of the defect in the dipole's cell, with a search for lower electronic states, in our DFT code, 13 runs (617 atoms): 31 to 162 s each on one H100.", "relaxations with a learned potential, and not DFT, 16 runs (577 to 617 atoms): 8 to 23 s each on one shared H100.", "r²SCAN relaxation of the host after the guest has left, in the dipole's cell, with a search for lower electronic states, in our DFT code, 3 runs (616 atoms): 31 to 32 s each on one H100.", "HSE06 single point of the defect in the dipole's cell, with a search for lower electronic states, in our DFT code, 3 runs (617 atoms): 54 to 56 s each on one H100.", "HSE06 single point of the host alone in the dipole's cell, with a search for lower electronic states, in our DFT code (616 atoms): 51 s on one H200.", "r²SCAN relaxation of carriers that the clean core traps, in the dipole's cell, with a search for lower electronic states, in our DFT code, 2 runs (616 atoms): 401 to 707 s each on 32 vCPUs (AMD EPYC).", "dielectric-dependent r²SCAN hybrid single point of the defect in the dipole's cell, with a search for lower electronic states, in our DFT code (617 atoms): 75 s on one H100.", "dielectric-dependent r²SCAN hybrid single point of the host alone in the dipole's cell, with a search for lower electronic states, in our DFT code (616 atoms): 67 s on one H200.", "r²SCAN relaxation of the host alone in the perfect supercell, with a search for lower electronic states, in our DFT code (576 atoms): 321 s on 32 vCPUs (AMD EPYC).", "r²SCAN relaxation of the defect in the perfect supercell, with a search for lower electronic states, in our DFT code, 8 runs (577 atoms): 359 to 2,546 s each on 32 vCPUs (AMD EPYC).", "r²SCAN relaxation of the defect in the perfect supercell, with a search for lower electronic states, in our DFT code, 2 runs (577 atoms): 36 to 65 s each on one H100.", "HSE06 single point of the defect in the perfect supercell, with a search for lower electronic states, in our DFT code (577 atoms): 42 s on one H200.", "HSE06 single point of the host alone in the perfect supercell, with a search for lower electronic states, in our DFT code (576 atoms): 47 s on one H100.", "HSE06 single point of the defect in the perfect supercell, with a search for lower electronic states, in our DFT code, 2 runs (577 atoms): 51 to 54 s each on one H100.", "dielectric-dependent r²SCAN hybrid single point of the defect in the perfect supercell, with a search for lower electronic states, in our DFT code (577 atoms): 63 s on one H200.", "dielectric-dependent r²SCAN hybrid single point of the host alone in the perfect supercell, with a search for lower electronic states, in our DFT code (576 atoms): 56 s on one H200."]}